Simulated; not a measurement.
{"formula": "TlLaGeSe4", "space_group": "Pbca", "property": "point defect", "of": {"defect": "La on Tl's site"}, "method": {"name": "HSE06 supercell at one k-point, with the atoms held where r²SCAN+rVV10 left them after a search in PBEsol, and corrected for its size", "program": "VASP 6.6.1, with our DFT code for the band gap and the permittivities, and pydefect 0.10.1 for the correction"}, "notes": ["Charges from +2 to 0 were calculated, in a supercell of 112 atoms whose images lie 13.6 Å apart. There, at one mean-value k-point, away from Γ, VASP relaxed eleven defect structures with PBEsol, and then, with r²SCAN+rVV10, the best at each charge that the defect held. A relaxation stops, often at its first step in the second functional, once it is predicted to gain under 4 meV more in the first or 8 meV in the second, and that gain is counted. One that runs out of steps may have up to 50 meV left. The size correction (after Kumagai and Oba) uses a static permittivity taken as 14.4 to 19.1 by axis. In our DFT code's perturbation theory with r²SCAN a polar vibration is too near zero in frequency to fix the permittivity, and that vibration is taken as real and very soft.", "Only the nearest neighbours are listed, so longer bonds may be left out.", "The remaining notes are on the crystal's structure and ground state.", "The gap in r²SCAN+rVV10 is typically 20 to 30% too narrow, by our tests.", "With spin–orbit coupling a gap in r²SCAN+rVV10 is usually too narrow, so it needn't be nearer the real one than the gap without."], "caution": "Some of these results are doubtful; see the notes after them.", "values": {"host_band_gap_eV": 1.99, "stable_charges": null, "transition_levels": [{"charges": "+2/0", "above_valence_band_eV": null, "below_conduction_band_eV": null}]}, "structure": {"cell": {"a": 7.132, "b": 19.116, "c": 11.54}, "sites": [["Tl", "8c", 0.1695, 0.1969, 0.2476], ["La", "8c", 0.2277, 0.0664, 0.8935], ["Ge", "8c", 0.2158, 0.1134, 0.5564], ["Se", "8c", 0.0331, 0.685, 0.0015], ["Se", "8c", 0.0726, 0.5844, 0.4069], ["Se", "8c", 0.0932, 0.6605, 0.7031], ["Se", "8c", 0.1232, 0.0047, 0.6411]], "relaxed_in": "r²SCAN+rVV10", "starting_structure": "a measured one from the Crystallography Open Database"}, "ground_state": {"method": "r²SCAN+rVV10", "program": "our DFT code", "energy_above_hull_meV_per_atom": 0, "magnetic_order": "none"}, "notes_on_the_results": {"notes": ["VASP then ran HSE06 on two of the defect's structures and on the perfect cell, with the atoms held. Those are the states that were stable in r²SCAN or might become so, with any other spin that lay lowest in PBEsol but that neither of the two could hold, and the hybrid hasn't tested any other charge. The valence-band top is the perfect cell's highest level, moved by r²SCAN's step from its k-point to the true top, and the gap of 2.0 eV is HSE06's by our DFT code. These values leave out spin–orbit coupling, which narrows the ground state's gap by 0.13 eV.", "As the Fermi level rises through the gap, the defect's charge seems to go from +2 to 0. (+2/0) isn't settled: at a charge of +1, the search for a trapped electron found only one that has at most a quarter of its orbital on any one atom, and whose depth this method can't give. Whatever that state's energy, the charges +2 and 0 cross 1.33 eV above the valence-band top and 0.66 eV below the conduction-band bottom. The charge of 0 may not be stable at all, since the state at a charge of +1 may lie lower. No negative state was found to be stable in the gap.", "Counting from the valence-band top, the study from r²SCAN+rVV10's energies, in the same gap, has (+2/0) unsettled at 1.27 eV.", "At a charge of +2, it has 7 Se at 3.04 to 3.48 Å, 1 Tl at 3.63 Å and 1 Ge at 4.03 Å, where Tl had 7 Se at 3.24 to 3.93 Å, 2 Tl at 3.57 Å and 1 Ge at 3.92 Å (of which 1 Tl is now 3.93 Å away), and lies 0.3 Å off the site. At a charge of 0, it has 7 Se at 2.81 to 3.55 Å and 1 Tl at 3.54 Å, where Tl had 7 Se at 3.24 to 3.93 Å, 2 Tl at 3.57 Å and 1 Ge at 3.92 Å (of which 1 Tl is now 3.97 Å away and 1 Ge is now 4.13 Å away), and lies 0.5 Å off the site, and one Se atom has moved 0.8 Å towards the defect's site.", "Where La has a partly filled d or f shell, its levels are less sure, since its structures and spins come from semilocal functionals, and a hybrid too can misplace such a shell. No run was made at a negative charge, since the search stops where PBEsol shows no level of the defect's own for more electrons, so such a state isn't ruled out.", "The remaining notes are on the crystal's structure and ground state.", "The ground state's band edges weren't searched for again with spin–orbit coupling, so its gap with that may be too wide."], "on_the_method": {"known_error": "This sort of defect wasn't checked systematically, but donors' levels deeper than 0.1 eV were 0.3 eV from measured ones on average, and anion vacancies' 0.5 eV."}}, "run_times": {"this_property": ["Our DFT code, r²SCAN single point (56 atoms, 6 k-points): 1.7 min on 4 vCPUs (Intel Xeon).", "Our DFT code, r²SCAN single point (56 atoms, 30 k-points): 59 s on 16 vCPUs (Intel Xeon).", "Our DFT code, r²SCAN single point with band energies, 5 runs (56 atoms): from 33 s (6 k-points, bands at 23 k-points) to 1.8 min (6 k-points, bands at 42 k-points) on 16 vCPUs, summing to 4.8 min.", "Our DFT code, HSE06 single point with band energies (56 atoms, 4 k-points, bands at 3 k-points): 17 min on 32 vCPUs (Intel Xeon).", "Our DFT code, r²SCAN DFPT Γ-point phonons, permittivity and Born charges with their ground state (56 atoms, 12 k-points, further k-points of its own for the field's response): 16 min on 16 vCPUs (Intel Xeon).", "pydefect, finite-size charge corrections, 13 runs: 2 to 6 s each on 4 vCPUs, summing to 32 s.", "Its runs, timed or not, include those on the perfect crystal, and the semilocal search for the defect's structures."]}}